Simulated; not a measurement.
{"series": "H that leaves one passivated site, to end in a back bond (at H111, a dangling bond on Si, backed by two Si and one O) in a stack of SiO₂ on Si(001) (model 3), by the charge", "what_changes": "the charge", "about": "These values are gathered from the members' own records, and the series may have further members that aren't given here. A pair of members is compared in the methods that have both. The methods disagree on it if two put it in opposite orders, each by more than any stated margin, and it's otherwise too close to tell if one is within that margin. Signs are counted likewise. A percentage is null where the mean size is within the margin. Agreement between methods doesn't show that they're right.", "quantities": [{"quantity": "the barrier from the start, in eV", "methods_and_checks": [{"for": ["−1"], "about": "Plane-wave PAW DFT, with waves that fade out about a cutoff of 510 eV and end at 561, the one k-point (¼, ¼, ¼) and 0.01 eV of Gaussian smearing. A learned potential proposed each route, and r²SCAN and HSE06 each relaxed its ends and its elastic band, unless a member's note says otherwise. The other hybrids are single points on HSE06's path, and the other functionals on r²SCAN's. Each member has its own lowest route, so the partner atoms can differ, as well as what the series changes. A route has a start and an end. Each is this route's own local minimum, with the reactants or the products side by side, and their lowest form can lie well under it. Against 10 measured activation energies of H₂'s reaction with dangling bonds and of the H's loss, with zero-point terms, HSE06 was 0.35 eV off on average (16% of their size). That missed our marks, but beat predicting no change between like cases. The others' mean misses were: HISS 0.36 eV (17%), r²SCAN 0.39 eV (18%). At the Si and Ge of a channel, its barriers counted from H₂ in the gas were on average 0.33 eV too low (21%), and its energies to free an H atom 0.48 eV too high (18%). Some of the measured barriers count from H₂ dissolved in the oxide, which could move that first error by 0.1 eV (6%) either way. Those are all in Si, SiGe, SiC or SiO₂, and no other material's, passivant's or step's energy was checked. For SiO₂ on Si(001) (model 3), the HSE06 barrier for holes from Si into amorphous SiO₂, as a mean over its interfaces, is 0.69 eV (15%) under the median of 4 laboratories' measurements. For SiO₂ on Si(001) (model 3), the HSE06 barrier for electrons from the valence edge of Si into amorphous SiO₂, as a mean over its interfaces, is 0.55 eV (13%) under the median of 2 laboratories' measurements. On SiO₂ on Si(001) (model 3): The disorder of so small a cell leaves a built-in field of about 0.5 V/nm in the film, in HSE06, which shifts its levels with depth."}, {"for": ["no added charge"], "about": "Plane-wave PAW DFT, with waves that fade out about a cutoff of 510 eV and end at 561, the one k-point (¼, ¼, ¼) and 0.01 eV of Gaussian smearing. A learned potential proposed each route, and r²SCAN and HSE06 each relaxed its ends and its elastic band, unless a member's note says otherwise. The other hybrids are single points on HSE06's path, and the other functionals on r²SCAN's. Each member has its own lowest route, so the partner atoms can differ, as well as what the series changes. A route has a start and an end. Each is this route's own local minimum, with the reactants or the products side by side, and their lowest form can lie well under it. Against 10 measured activation energies of H₂'s reaction with dangling bonds and of the H's loss, with zero-point terms, HSE06 was 0.35 eV off on average (16% of their size). That missed our marks, but beat predicting no change between like cases. The others' mean misses were: HISS 0.36 eV (17%), r²SCAN 0.39 eV (18%). At the Si and Ge of a channel, its barriers counted from H₂ in the gas were on average 0.33 eV too low (21%), and its energies to free an H atom 0.48 eV too high (18%). Some of the measured barriers count from H₂ dissolved in the oxide, which could move that first error by 0.1 eV (6%) either way. Those are all in Si, SiGe, SiC or SiO₂, and no other material's, passivant's or step's energy was checked. On SiO₂ on Si(001) (model 3): The disorder of so small a cell leaves a built-in field of about 0.5 V/nm in the film, in HSE06, which shifts its levels with depth."}], "members": [{"member": "−1", "note": "It breaks Si1–Si10. It forms Si10–H209. The hybrids' values are single points on r²SCAN's path. In HSE06, HISS and r²SCAN throughout the step a carrier stays in the stack's own bands, or on atoms further from the site, so the reacting atoms have another charge than the cell's, and the energies have no correction.", "HSE06": 1.96, "HISS": 2.17, "r²SCAN": 1.87}, {"member": "no added charge", "note": "It breaks Si1–Si10. It forms Si10–H209.", "HSE06": 1.96, "HISS": 2.18, "r²SCAN": 1.87, "RPBE": 1.75}], "agreement": {"margin": 0.05, "all methods": {"on_each_member's_sign": {"agree": 2, "disagree": 0}, "on_each_pair's_order": {"agree": 0, "disagree": 0, "too_close_to_tell": 1}}, "HISS against HSE06": {"on_each_member's_sign": {"agree": 2, "disagree": 0}, "on_each_pair's_order": {"agree": 0, "disagree": 0, "too_close_to_tell": 1}, "mean_difference": 0.215, "mean_absolute_difference_as_percent_of_the_mean_size": 11.0, "mean_absolute_difference_in_changes_between_members_as_percent_of_their_mean_size": null}, "r²SCAN against HSE06": {"on_each_member's_sign": {"agree": 2, "disagree": 0}, "on_each_pair's_order": {"agree": 0, "disagree": 0, "too_close_to_tell": 1}, "mean_difference": -0.09, "mean_absolute_difference_as_percent_of_the_mean_size": 4.6, "mean_absolute_difference_in_changes_between_members_as_percent_of_their_mean_size": null}}}, {"quantity": "the reverse barrier, in eV", "methods_and_checks": [{"for": ["−1"], "about": "Plane-wave PAW DFT, with waves that fade out about a cutoff of 510 eV and end at 561, the one k-point (¼, ¼, ¼) and 0.01 eV of Gaussian smearing. A learned potential proposed each route, and r²SCAN and HSE06 each relaxed its ends and its elastic band, unless a member's note says otherwise. The other hybrids are single points on HSE06's path, and the other functionals on r²SCAN's. Each member has its own lowest route, so the partner atoms can differ, as well as what the series changes. A route has a start and an end. Each is this route's own local minimum, with the reactants or the products side by side, and their lowest form can lie well under it. Against 10 measured activation energies of H₂'s reaction with dangling bonds and of the H's loss, with zero-point terms, HSE06 was 0.35 eV off on average (16% of their size). That missed our marks, but beat predicting no change between like cases. The others' mean misses were: HISS 0.36 eV (17%), r²SCAN 0.39 eV (18%). At the Si and Ge of a channel, its barriers counted from H₂ in the gas were on average 0.33 eV too low (21%), and its energies to free an H atom 0.48 eV too high (18%). Some of the measured barriers count from H₂ dissolved in the oxide, which could move that first error by 0.1 eV (6%) either way. Those are all in Si, SiGe, SiC or SiO₂, and no other material's, passivant's or step's energy was checked. For SiO₂ on Si(001) (model 3), the HSE06 barrier for holes from Si into amorphous SiO₂, as a mean over its interfaces, is 0.69 eV (15%) under the median of 4 laboratories' measurements. For SiO₂ on Si(001) (model 3), the HSE06 barrier for electrons from the valence edge of Si into amorphous SiO₂, as a mean over its interfaces, is 0.55 eV (13%) under the median of 2 laboratories' measurements. On SiO₂ on Si(001) (model 3): The disorder of so small a cell leaves a built-in field of about 0.5 V/nm in the film, in HSE06, which shifts its levels with depth."}, {"for": ["no added charge"], "about": "Plane-wave PAW DFT, with waves that fade out about a cutoff of 510 eV and end at 561, the one k-point (¼, ¼, ¼) and 0.01 eV of Gaussian smearing. A learned potential proposed each route, and r²SCAN and HSE06 each relaxed its ends and its elastic band, unless a member's note says otherwise. The other hybrids are single points on HSE06's path, and the other functionals on r²SCAN's. Each member has its own lowest route, so the partner atoms can differ, as well as what the series changes. A route has a start and an end. Each is this route's own local minimum, with the reactants or the products side by side, and their lowest form can lie well under it. Against 10 measured activation energies of H₂'s reaction with dangling bonds and of the H's loss, with zero-point terms, HSE06 was 0.35 eV off on average (16% of their size). That missed our marks, but beat predicting no change between like cases. The others' mean misses were: HISS 0.36 eV (17%), r²SCAN 0.39 eV (18%). At the Si and Ge of a channel, its barriers counted from H₂ in the gas were on average 0.33 eV too low (21%), and its energies to free an H atom 0.48 eV too high (18%). Some of the measured barriers count from H₂ dissolved in the oxide, which could move that first error by 0.1 eV (6%) either way. Those are all in Si, SiGe, SiC or SiO₂, and no other material's, passivant's or step's energy was checked. On SiO₂ on Si(001) (model 3): The disorder of so small a cell leaves a built-in field of about 0.5 V/nm in the film, in HSE06, which shifts its levels with depth."}], "members": [{"member": "−1", "note": "It breaks Si1–Si10. It forms Si10–H209. The hybrids' values are single points on r²SCAN's path. In HSE06, HISS and r²SCAN throughout the step a carrier stays in the stack's own bands, or on atoms further from the site, so the reacting atoms have another charge than the cell's, and the energies have no correction.", "HSE06": 0.07, "HISS": 0.11, "r²SCAN": 0.05}, {"member": "no added charge", "note": "It breaks Si1–Si10. It forms Si10–H209.", "HSE06": 0.06, "HISS": 0.1, "r²SCAN": 0.04, "RPBE": 0.04}], "agreement": {"margin": 0.05, "all methods": {"on_each_member's_sign": {"agree": 0, "disagree": 0, "too_close_to_tell": 2}, "on_each_pair's_order": {"agree": 0, "disagree": 0, "too_close_to_tell": 1}}, "HISS against HSE06": {"on_each_member's_sign": {"agree": 2, "disagree": 0}, "on_each_pair's_order": {"agree": 0, "disagree": 0, "too_close_to_tell": 1}, "mean_difference": 0.04, "mean_absolute_difference_as_percent_of_the_mean_size": 61.5, "mean_absolute_difference_in_changes_between_members_as_percent_of_their_mean_size": null}, "r²SCAN against HSE06": {"on_each_member's_sign": {"agree": 0, "disagree": 0, "too_close_to_tell": 2}, "on_each_pair's_order": {"agree": 0, "disagree": 0, "too_close_to_tell": 1}, "mean_difference": -0.02, "mean_absolute_difference_as_percent_of_the_mean_size": 30.8, "mean_absolute_difference_in_changes_between_members_as_percent_of_their_mean_size": null}}}, {"quantity": "the reaction energy, in eV", "methods_and_checks": [{"for": ["−1"], "about": "Plane-wave PAW DFT, with waves that fade out about a cutoff of 510 eV and end at 561, the one k-point (¼, ¼, ¼) and 0.01 eV of Gaussian smearing. A learned potential proposed each route, and r²SCAN and HSE06 each relaxed its ends and its elastic band, unless a member's note says otherwise. The other hybrids are single points on HSE06's path, and the other functionals on r²SCAN's. Each member has its own lowest route, so the partner atoms can differ, as well as what the series changes. A route has a start and an end. Each is this route's own local minimum, with the reactants or the products side by side, and their lowest form can lie well under it. Against 10 measured activation energies of H₂'s reaction with dangling bonds and of the H's loss, with zero-point terms, HSE06 was 0.35 eV off on average (16% of their size). That missed our marks, but beat predicting no change between like cases. The others' mean misses were: HISS 0.36 eV (17%), r²SCAN 0.39 eV (18%). At the Si and Ge of a channel, its barriers counted from H₂ in the gas were on average 0.33 eV too low (21%), and its energies to free an H atom 0.48 eV too high (18%). Some of the measured barriers count from H₂ dissolved in the oxide, which could move that first error by 0.1 eV (6%) either way. Those are all in Si, SiGe, SiC or SiO₂, and no other material's, passivant's or step's energy was checked. For SiO₂ on Si(001) (model 3), the HSE06 barrier for holes from Si into amorphous SiO₂, as a mean over its interfaces, is 0.69 eV (15%) under the median of 4 laboratories' measurements. For SiO₂ on Si(001) (model 3), the HSE06 barrier for electrons from the valence edge of Si into amorphous SiO₂, as a mean over its interfaces, is 0.55 eV (13%) under the median of 2 laboratories' measurements. On SiO₂ on Si(001) (model 3): The disorder of so small a cell leaves a built-in field of about 0.5 V/nm in the film, in HSE06, which shifts its levels with depth."}, {"for": ["no added charge"], "about": "Plane-wave PAW DFT, with waves that fade out about a cutoff of 510 eV and end at 561, the one k-point (¼, ¼, ¼) and 0.01 eV of Gaussian smearing. A learned potential proposed each route, and r²SCAN and HSE06 each relaxed its ends and its elastic band, unless a member's note says otherwise. The other hybrids are single points on HSE06's path, and the other functionals on r²SCAN's. Each member has its own lowest route, so the partner atoms can differ, as well as what the series changes. A route has a start and an end. Each is this route's own local minimum, with the reactants or the products side by side, and their lowest form can lie well under it. Against 10 measured activation energies of H₂'s reaction with dangling bonds and of the H's loss, with zero-point terms, HSE06 was 0.35 eV off on average (16% of their size). That missed our marks, but beat predicting no change between like cases. The others' mean misses were: HISS 0.36 eV (17%), r²SCAN 0.39 eV (18%). At the Si and Ge of a channel, its barriers counted from H₂ in the gas were on average 0.33 eV too low (21%), and its energies to free an H atom 0.48 eV too high (18%). Some of the measured barriers count from H₂ dissolved in the oxide, which could move that first error by 0.1 eV (6%) either way. Those are all in Si, SiGe, SiC or SiO₂, and no other material's, passivant's or step's energy was checked. On SiO₂ on Si(001) (model 3): The disorder of so small a cell leaves a built-in field of about 0.5 V/nm in the film, in HSE06, which shifts its levels with depth."}], "members": [{"member": "−1", "note": "It breaks Si1–Si10. It forms Si10–H209. The hybrids' values are single points on r²SCAN's path. In HSE06, HISS and r²SCAN throughout the step a carrier stays in the stack's own bands, or on atoms further from the site, so the reacting atoms have another charge than the cell's, and the energies have no correction.", "HSE06": 1.89, "HISS": 2.07, "r²SCAN": 1.81}, {"member": "no added charge", "note": "It breaks Si1–Si10. It forms Si10–H209.", "HSE06": 1.89, "HISS": 2.08, "r²SCAN": 1.83, "RPBE": 1.72}], "agreement": {"margin": 0.05, "all methods": {"on_each_member's_sign": {"agree": 2, "disagree": 0}, "on_each_pair's_order": {"agree": 0, "disagree": 0, "too_close_to_tell": 1}}, "HISS against HSE06": {"on_each_member's_sign": {"agree": 2, "disagree": 0}, "on_each_pair's_order": {"agree": 0, "disagree": 0, "too_close_to_tell": 1}, "mean_difference": 0.185, "mean_absolute_difference_as_percent_of_the_mean_size": 9.8, "mean_absolute_difference_in_changes_between_members_as_percent_of_their_mean_size": null}, "r²SCAN against HSE06": {"on_each_member's_sign": {"agree": 2, "disagree": 0}, "on_each_pair's_order": {"agree": 0, "disagree": 0, "too_close_to_tell": 1}, "mean_difference": -0.07, "mean_absolute_difference_as_percent_of_the_mean_size": 3.7, "mean_absolute_difference_in_changes_between_members_as_percent_of_their_mean_size": null}}}]}